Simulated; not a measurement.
{"material": "amorphous Si₈₁Sr₁₉ oxynitride with 38% N", "nominal_atomic_percent": {"N": 22.93, "O": 37.41, "Si": 32.13, "Sr": 7.54}, "how_its_cells_were_made": "The learned potential PET-MAD-S 1.6 cooled 6 melts of about 98 atoms (starting temperature 3800 to 4400 K) at 83 to 97 K/ps, with its pressure corrected to DFT's, to 45% of their starting temperature, and then to 300 K in a few ps. VASP, in r²SCAN+rVV10 without spin, then relaxed each glass's atoms and volume at 0 K. Springs kept the hot anions from pairing. So fast a quench leaves more disorder than a real glass has, and the composition may really crystallise or unmix.", "cell": "Number 6 of 6. One cell's values scatter about the glass's.", "atoms_in_the_cell": {"N": 22, "O": 36, "Si": 31, "Sr": 7}, "structure": {"method": "A learned potential's quench, last relaxed in r²SCAN+rVV10 by our DFT code.", "cubic_cell_side_angstrom": 10.826, "positions_angstrom": {"N": [[8.31, 1.25, 0.36], [3.65, 8.98, 8.05], [5.69, 6.93, 8.58], [9.98, 8.85, 4.67], [1.01, 2.51, 5.17], [8.85, 9.79, 7.04], [7.02, 3.64, 0.4], [7.02, 9.15, 4.77], [9.79, 10.76, 9.28], [5.17, 5.01, 10.46], [5.49, 2.97, 8.52], [0.55, 1.38, 7.26], [8.02, 8.43, 8.98], [3.75, 8.97, 3.56], [6.49, 6.34, 3.97], [10.7, 6.38, 6.39], [8.23, 2.49, 8.5], [8.04, 7.33, 6.06], [8.29, 5.43, 7.68], [8.4, 2.97, 2.88], [6.95, 0.39, 8.74], [8.32, 0.07, 3.06]], "O": [[1.44, 7.66, 4.25], [5.93, 9.87, 2.28], [10.64, 1.5, 2.97], [10.24, 4.22, 9.21], [6.33, 1.78, 6.29], [0.41, 8.99, 2.07], [7.8, 6.02, 10.11], [2.98, 2.68, 7.36], [4.67, 3.35, 3.11], [3.46, 1.94, 5.03], [3.6, 4.95, 8.42], [8.77, 5.73, 2.45], [1.4, 4.37, 10.78], [2.21, 2.64, 2.74], [3.6, 6.17, 4.11], [9.24, 1.68, 5.18], [9.8, 3.45, 0.76], [2.72, 0.16, 6.49], [3.69, 9.94, 0.86], [4.13, 0.71, 2.95], [1.69, 10.53, 8.89], [2.53, 6.54, 6.4], [6.45, 6.36, 1.42], [1.28, 8.8, 6.69], [9.87, 3.61, 6.78], [4.46, 2.36, 0.15], [3.17, 6.85, 9.94], [7.94, 8.26, 2.41], [0.57, 1.93, 10.0], [0.04, 4.15, 3.29], [4.53, 4.62, 6.16], [10.8, 8.2, 9.11], [2.55, 6.98, 1.91], [6.06, 9.28, 7.18], [8.81, 4.91, 4.88], [5.05, 7.31, 6.04]], "Si": [[10.45, 2.23, 6.14], [9.05, 3.95, 8.14], [9.26, 4.45, 3.35], [8.62, 8.91, 5.6], [0.15, 3.45, 10.48], [4.4, 6.04, 9.39], [2.3, 9.76, 7.5], [0.22, 8.6, 3.56], [7.43, 6.7, 2.65], [6.72, 1.93, 7.83], [9.09, 5.96, 6.19], [3.03, 7.52, 3.31], [3.9, 6.06, 5.67], [9.08, 1.43, 3.55], [4.29, 10.0, 2.34], [4.2, 3.7, 7.59], [8.33, 2.75, 1.08], [6.62, 7.48, 5.12], [7.39, 9.74, 7.98], [4.98, 8.15, 7.62], [9.63, 9.12, 8.55], [3.66, 2.18, 3.42], [7.5, 6.74, 8.69], [0.78, 2.7, 3.51], [5.52, 3.32, 10.32], [6.73, 5.31, 0.26], [7.28, 9.64, 3.14], [8.41, 1.08, 9.55], [1.1, 7.35, 5.95], [0.41, 0.8, 8.83], [2.18, 1.75, 6.22]], "Sr": [[3.24, 4.69, 1.46], [4.27, 0.36, 9.8], [1.93, 8.53, 0.14], [6.44, 3.71, 4.61], [1.18, 5.89, 8.72], [9.28, 9.88, 0.94], [4.91, 10.72, 5.33]]}}, "density": {"method": "The volume that VASP's r²SCAN+rVV10 gave after the learned potential's quench.", "known_error": "It was 4% from the measured density (root mean square) in 45 oxide glasses and dense films.", "g_per_cm3": 3.1}, "thermal_conductivity": {"method": "Calculated by the harmonic theory of Allen and Feldman, in r²SCAN+rVV10 without spin, by our plane-wave PAW DFT code. That relaxed the cell's atoms again at its volume, to 0.003 eV/Å, and found its force constants by perturbation theory, at 500 eV and Γ. They were interpolated to 4×4×4 wavevectors, with the long-ranged forces of the Born charges. A mode's diffusivity sums its couplings to the others by the heat flux, and we gave that sum's delta function a Gaussian's standard deviation of 1.5 meV, which is four spacings of the lower half of the modes. The modes have Bose–Einstein statistics, and the structure is frozen at every temperature. Anharmonicity, the long free paths of sound waves, any electrons' heat and a film's interfaces are left out.", "known_error": "It usually reads low, and it failed its check on films. For about 55 bulk oxide glasses at room temperature, it gave a median 0.8 of the measured value, and 0.65 to 1.1 for eight in ten. About a quarter of those were measured as diffusivities, which we multiplied by our own heat capacities. For 19 oxide and nitride films the median was 0.8 too, but that range was 0.5 to 1.6, and it predicted the changes between one laboratory's films no better than assuming none. In–Zn and In–Ga–Zn oxides read 0.45 to 0.75, and no oxide of Hf or Zr could be checked. Other temperatures are nearly unchecked, and the cold values can be much lower still, as Si₃N₄'s was at 100 K.", "at_300_k_w_per_m_k": 0.847, "along_x_y_and_z_at_300_k_w_per_m_k": [0.895, 0.937, 0.708], "by_temperature_w_per_m_k": {"100 K": 0.396, "150 K": 0.565, "200 K": 0.687, "250 K": 0.778, "300 K": 0.847, "400 K": 0.941, "500 K": 0.999, "600 K": 1.04}}, "dielectric_response": {"method": "Perturbation theory in r²SCAN+rVV10 by our DFT code, on a shifted 2×2×2 mesh, with the ions' part from the harmonic modes at Γ. One soft mode can dominate that part in a cell.", "known_error": "These weren't themselves checked against measurements. In 356 oxide cells both constants were a median 2% above those of a method in VASP, whose static constant erred by about 25% against measured oxides. That one was 1.6 to 1.8 times too high for five of nine films with much La or Zr, and only 0.4 to 0.6 of the four highest measured constants, those of Nb₂O₅, SrTa₂O₆, LaLuO₃ and a bismuth borate.", "electronic_dielectric_constant": 3.02, "static_dielectric_constant": 7.52, "mean_born_charges_e": {"N": -2.18, "O": -1.87, "Si": 3.15, "Sr": 2.53}}, "run_times": ["r²SCAN+rVV10 relaxation, perturbation theory with a field and Allen–Feldman sums in our DFT code (96 atoms): 408 s on 16 vCPUs (AMD EPYC)."]}